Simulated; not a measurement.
{"formula": "RbLaTeCl2", "space_group": "Cmcm", "property": "effective masses", "method": {"name": "r²SCAN+rVV10 without spin–orbit coupling or phonons, as the bare bands' conductivity masses, averaged over each edge's carriers at 300 K", "program": "The DFT code and BoltzTraP2 26.3.1", "known_error": "We have no test on bands as narrow as its holes', whose masses depend strongly on the functional, and whose real carriers often hop as small polarons, while in our tests the electrons' masses of 12 semiconductors were 8% off HSE06's."}, "notes": ["A carrier's mass is the harmonic mean over directions.", "The distance to the next band is the least at one k-point, among the states within 0.1 eV of the edge.", "Spin–orbit coupling on its heavy atoms can change the masses markedly.", "Values are capped at 50 mₑ. A heavier mass is only rough, and the interpolation's noise can make it far too light.", "Coordinates of k are in the reciprocal axes of the conventional cell.", "The remaining notes are on the crystal's structure and ground state.", "The gap in r²SCAN+rVV10 is typically 20 to 30% too narrow, by our tests.", "With spin–orbit coupling a gap in r²SCAN+rVV10 is usually too narrow, so it needn't be nearer the real one than the gap without."], "caution": "Some of these results are doubtful; see the notes after them.", "structure": {"cell": {"a": 4.606, "b": 17.112, "c": 9.164}, "sites": [["Rb", "4c", 0, 0.2763, 0.25], ["La", "4a", 0, 0, 0], ["Te", "4c", 0, 0.5136, 0.25], ["Cl", "8f", 0, 0.1593, 0.5295]], "relaxed_in": "r²SCAN+rVV10", "starting_structure": "a calculated one from the Alexandria database"}, "values": {"electron_mass_mₑ": 0.45, "electron_masses_by_direction_mₑ": {"along a": 0.29, "along c": 0.31, "along b": "over 50"}, "electron_density_of_states_mass_mₑ": 1.2, "effective_density_of_conduction_states_at_300_K_per_cm3": 3.4e+19, "conduction_bottom_at": "zone-boundary point k = (0, 1, 0)", "distance_to_the_next_conduction_band_eV": 1.54, "hole_mass_mₑ": 8.9, "hole_masses_by_direction_mₑ": {"along a": 4.6, "along c": 9.0, "along b": "over 50"}, "hole_density_of_states_mass_mₑ": 16, "effective_density_of_valence_states_at_300_K_per_cm3": 1.6e+21, "valence_top_at": "zone-boundary point k = (0.5, 0.5, 0)", "distance_to_the_next_valence_band_eV": 0.0}, "ground_state": {"method": "r²SCAN+rVV10", "program": "dft", "energy_above_hull_meV_per_atom": 80, "magnetic_order": "none"}, "notes_on_the_results": {"notes": ["Electrons, whose edge lies at the zone-boundary point k = (0, 1, 0): 0.29 mₑ along a, 0.31 along c and 1800 along b, with a harmonic mean of 0.45. Their density-of-states mass, with all bands and valleys, is 1.23 mₑ. At the edge's own wavevector, the next band lies 1.69 eV higher. Among the states within 0.1 eV of the edge, that vertical distance falls to about 1.54 eV.", "The valence band comes within 0.02 eV of its top at the zone-boundary point k = (0, 1, 0) too.", "Holes, whose edge lies at the zone-boundary point k = (0.5, 0.5, 0): 4.60 mₑ along a, 9.04 along c and 110 along b, with a harmonic mean of 8.90. Their band comes within 0.02 eV of that edge at the zone-boundary point k = (0, 1, 0), where the gap counts as direct. Their density-of-states mass, with all bands and valleys, is 16.1 mₑ. At the edge's own wavevector, the next band lies 0.06 eV lower. Among the states within 0.1 eV of the edge, that vertical distance falls to zero.", "With spin–orbit coupling the valence top is at Γ, so the holes' masses may differ from these."]}, "run_times": {"this_property": ["r²SCAN+rVV10 single point with band energies, 6 runs (10 atoms, 45 k-points): from 6 s (bands at 37 k-points) to 38 s (bands at 320 k-points) on 16 vCPUs (Intel Xeon), summing to 98 s.", "r²SCAN+rVV10 single point with band energies (10 atoms, 45 k-points, bands at 2 k-points): 13 s on 4 vCPUs (Intel Xeon).", "BoltzTraP2, band interpolation and Boltzmann transport (10 atoms, 5 bands, 661 irreducible k-points): 15 s on 4 vCPUs (AMD EPYC).", "Together these used 28 vCPU-minutes."]}}